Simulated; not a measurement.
{"formula": "RbK2PbF8", "space_group": "P2/m", "property": "effective masses", "method": {"name": "r²SCAN without spin–orbit coupling or phonons, as the bare bands' conductivity masses, averaged over each edge's carriers at 300 K", "program": "The DFT code and BoltzTraP2 26.3.1"}, "notes": ["A carrier's mass is the harmonic mean over directions.", "The distance to the next band is the least at one k-point, among the states within 0.1 eV of the edge.", "The moments are held in their order, which a real crystal may have lost at 300 K. Another order, even of nearly the same energy, can halve or double a heavy mass.", "Values are capped at 50 mₑ. A heavier mass is only rough, and the interpolation's noise can make it far too light.", "The remaining notes are on the crystal's structure and ground state.", "Where the moments lie on non-metals, the gap in r²SCAN can be far narrower than a hybrid functional's.", "r²SCAN can choose the wrong magnetic order, or give one to a crystal that really has none."], "caution": "Some of these results are doubtful; see the notes after them.", "structure": {"cell": {"a": 5.31, "b": 8.14, "c": 5.444, "beta": 92.19}, "sites": [["Rb", "1a", 0, 0, 0], ["K", "2l", 0.5, 0.2648, 0.5], ["Pb", "1b", 0, 0.5, 0], ["F", "2m", 0.1858, 0, 0.4957], ["F", "2n", 0.2137, 0.5, 0.327], ["F", "4o", 0.2272, 0.31, 0.8805]], "relaxed_in": "r²SCAN", "starting_structure": "a calculated one from the Alexandria database"}, "values": {"electron_mass_mₑ": "over 50", "electron_masses_by_direction_mₑ": {"along a": "over 50", "normal to the ab plane": "over 50", "along b": "over 50"}, "electron_density_of_states_mass_mₑ": 26, "effective_density_of_conduction_states_at_300_K_per_cm3": 3.4e+21, "distance_to_the_next_conduction_band_of_its_spin_eV": 2.06, "hole_mass_mₑ": "over 50", "hole_masses_by_direction_mₑ": {"along b": "over 50", "at 3° from [10−1]": "over 50", "at 4° from [101]": "over 50"}, "hole_density_of_states_mass_mₑ": 22, "effective_density_of_valence_states_at_300_K_per_cm3": 2.5e+21, "distance_to_the_next_valence_band_of_its_spin_eV": 0.04}, "ground_state": {"method": "r²SCAN", "program": "dft", "energy_above_hull_meV_per_atom": 44, "magnetic_order": "antiferromagnetic"}, "notes_on_the_results": {"notes": ["Electrons: 130 mₑ along a, 9300 normal to the ab plane and 25000 along b, with a harmonic mean of 380. Their density-of-states mass, with all bands and valleys, is 26.2 mₑ. At the edge's own wavevector, the next band of its spin lies 2.42 eV higher. Among the states within 0.1 eV of the edge, that vertical distance falls to about 2.06 eV.", "Holes: 79 mₑ along b, 120 at 3° from [10−1] and 170 at 4° from [101], with a harmonic mean of 110. Their density-of-states mass, with all bands and valleys, is 21.6 mₑ. At the edge's own wavevector, the next band of its spin lies 0.08 eV lower. Among the states within 0.1 eV of the edge, that vertical distance falls to about 0.04 eV.", "The gap of these bands, 2.43 eV, is well under HSE06's, 4.30, so their edges may be other states than the real ones, or have other shapes.", "The magnetic cell is twice as large as the crystal's primitive cell. That folds the bands, so the next band can be the same one, brought from another wavevector.", "The interpolation failed our checks on a uniform k-mesh of 120 points, so these masses are from one of 320, with any finer points near the band edges."], "on_the_method": {"known_error": "We have no test on magnets or on bands as narrow as its electrons' and holes', whose masses depend strongly on the functional, and whose real carriers often hop as small polarons."}}, "run_times": {"this_property": ["r²SCAN single point with band energies, 13 runs (24 atoms, 75 k-points, spin-polarised): from 19 s (bands at 1 k-point) to 2.3 min (bands at 320 k-points) on 16 vCPUs, summing to 13 min.", "BoltzTraP2, band interpolation and Boltzmann transport, 2 runs (24 atoms, 36 bands): 6 s (94 irreducible k-points) and 16 s (1,088 irreducible k-points) on 4 vCPUs (AMD EPYC).", "Together these used 3.4 vCPU-hours."]}}